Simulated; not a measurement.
{"formula": "Ta2NiSe7", "space_group": "C2/m", "property": "vacancy", "of": {"defect": "Ta vacancy", "site": ["Ta", "4i", 0.2723, 0, 0.9106], "charge": 0}, "method": {"name": "r²SCAN+rVV10 supercell, relaxed in a fixed cell", "program": "dft", "known_error": "In 25 pure metals the vacancy's energy was 0.3 eV from the measured one on average and up to 1.1 eV off; no alloy or metallic compound was checked, and of magnetic compounds only two oxides, whose O vacancies were 0.3 and 0.9 eV too high."}, "notes": ["It is in a supercell of 100 atoms that repeats every 11.2 Å.", "In the compound the chemical potential of Ta is at most its element's, and wherever it is lower, the vacancy costs less by as much.", "An element's sites are numbered in the order in which the structure lists them.", "The values leave out spin–orbit coupling."], "structure": {"cell": {"a": 13.997, "b": 3.495, "c": 18.633, "beta": 108.59}, "sites": [["Ni", "4i", 0.1896, 0, 0.2112], ["Ta", "4i", 0.2723, 0, 0.9106], ["Ta", "4i", 0.3477, 0, 0.6012], ["Se", "4i", 0.0223, 0, 0.4178], ["Se", "4i", 0.0668, 0, 0.2943], ["Se", "4i", 0.1353, 0, 0.9879], ["Se", "4i", 0.2394, 0, 0.7004], ["Se", "4i", 0.3002, 0, 0.4465], ["Se", "4i", 0.3429, 0, 0.1727], ["Se", "4i", 0.4161, 0, 0.8607]], "relaxed_in": "r²SCAN+rVV10", "starting_structure": "a calculated one from the Materials Project"}, "values": {"formation_energy_with_its_atom_put_in_its_element_eV": 4.49, "the_same_with_no_atom_moved_eV": 5.35, "element_as": "bcc Ta (space group Im-3m)", "change_of_net_moment_muB": 0.0}, "ground_state": {"method": "r²SCAN+rVV10", "program": "dft", "energy_above_hull_meV_per_atom": 10, "magnetic_order": "none"}, "notes_on_the_results": {"notes": ["Of the sites that DFT relaxed, the cheapest is Ta1.", "Relaxing moves the nearest atoms: 6 Se by between 0.87 Å inwards and 0.20 Å outwards. The distances that shorten by 0.4 Å or more, to under 3.6 Å, are 1 Se–Se from 3.73 to 2.41 Å, 1 Ta–Ta from 3.98 to 3.55 Å and 1 Se–Se from 3.89 to 3.21 Å.", "One Se lies 9.4 Å away, about as far as the supercell reaches, yet its bond to one Se, which is 8.8 Å from the defect, goes from 2.57 to 2.69 Å. So the distortion may be that of the defect and its copies together, and a lone one's may differ. A learned potential (PET-OMat) gave DFT its first guesses. It also pushed the atoms around this vacancy to look for other minima, and the lowest that it reached in that way led DFT to the form that counts. Such a search can miss a still lower one. Also relaxed: Ta1 from its first guess, 0.09 eV higher (its largest move is Ta's 0.43 Å and its shortest new contact is Ta–Ta at 3.57 Å); Ta2, 0.75 eV higher (its largest move is Se's 0.59 Å). Part of that comparison is only on the relaxation's coarser k-points."]}, "run_times": {"this_property": ["The learned potential PET-OMat, relaxations of a supercell with a vacancy (99 atoms, 2 defect positions): 90 s on 16 vCPUs (AMD EPYC).", "r²SCAN+rVV10 relaxation in a fixed cell, 10 runs (9 k-points): from 1.9 min (99 atoms, 7 steps) to 6.5 min (99 atoms, spin-polarised, 8 steps) on 16 vCPUs (AMD EPYC), summing to 46 min.", "r²SCAN+rVV10 single point, 17 runs: from 10 s (20 atoms, 45 k-points) to 15 min (99 atoms, 96 k-points, spin-polarised) on 16 vCPUs (AMD EPYC), summing to 75 min.", "Together these used 33 vCPU-hours.", "Its runs, timed or not, include those on the perfect crystal, but not any shared ones behind its element's energy."]}}